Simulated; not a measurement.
{"formula": "Li2HgGeSe4", "space_group": "I-42m", "property": "orbital make-up of the electronic states", "method": {"name": "r²SCAN+rVV10, with Löwdin's projections of the states", "program": "our DFT code", "known_error": "In our tests on 61 crystals, our DFT code and VASP agreed within 0.05 eV on a centre and 1 point on a share nine times in ten, but another choice of orbitals often changes a share by 10 to 60% of itself, and typically moves a centre by 0.1 eV, or by 0.3 for an early metal's d and 0.7 for a metal's p."}, "notes": ["Our DFT code projects the states on free atoms' orbitals, made orthogonal by Löwdin's method, and our own script averages over energy, so counts and shares are approximate.", "A shell's centre is the mean energy of the middle 80% of its filled states, over all its element's atoms, and its marks are the means around their 10% and 90% points. Its count includes its share of the bonds, so a formally empty shell has one too.", "Energies are from the valence-band top, and states are counted down to −17 eV. A shell may have gaps between its marks, so its centre is a mean and needn't be a level. Weight in a distant band can pull a mark far out, and the centre too.", "The shares of the highest filled and the lowest empty state are means over any states that are degenerate with them. Those within 0.3 eV can differ, since a flatter band nearby can outweigh that state.", "These states are calculated without spin–orbit coupling, which would split Hg 5d and Se 4p.", "The remaining notes are on the crystal's structure and ground state.", "The gap in r²SCAN+rVV10 is typically 20 to 30% too narrow, by our tests.", "With spin–orbit coupling a gap in r²SCAN+rVV10 is usually too narrow, so it needn't be nearer the real one than the gap without."], "caution": "Some of these results are doubtful; see the notes after them.", "values": {"filled_shells": {"Hg 5d": {"electrons_per_atom": 10.0, "centre_eV": -6.01, "lower_mark_eV": -6.3, "upper_mark_eV": -5.1}, "Ge 4s": {"electrons_per_atom": 1.3, "centre_eV": -9.29, "lower_mark_eV": -13.4, "upper_mark_eV": -6.5}, "Ge 4p": {"electrons_per_atom": 2.2, "centre_eV": null, "lower_mark_eV": null, "upper_mark_eV": -2.4}, "Se 4p": {"electrons_per_atom": 4.8, "centre_eV": -1.74, "lower_mark_eV": -4.7, "upper_mark_eV": -0.3}}, "shares_within_0.3_eV_of_the_valence_band_top_percent": {"Se 4p": 93, "Hg 5d": 3, "the rest": 3}, "shares_within_0.3_eV_of_the_conduction_band_bottom_percent": {"Se 4p": 36, "Ge 4s": 10, "Hg 5d": 1, "the rest": 53}, "shares_of_the_highest_filled_state_percent": {"Se 4p": 95, "Hg 5d": 3, "the rest": 2}, "shares_of_the_lowest_empty_state_percent": {"Se 4p": 31, "Ge 4s": 10, "Hg 5d": 1, "the rest": 58}}, "structure": {"cell": {"a": 5.803, "c": 11.484}, "sites": [["Li", "4d", 0, 0.5, 0.25], ["Hg", "2a", 0, 0, 0], ["Ge", "2b", 0, 0, 0.5], ["Se", "8i", 0.2258, 0.2258, 0.3725]], "relaxed_in": "r²SCAN+rVV10", "starting_structure": "a calculated one, made by putting other elements into a structure from the Materials Project or the Crystallography Open Database and relaxing it with the learned potential PET-OMat"}, "ground_state": {"method": "r²SCAN+rVV10", "program": "our DFT code", "energy_above_hull_meV_per_atom": 0, "magnetic_order": "none"}, "notes_on_the_results": {"notes": ["Part of Ge 4p lies far down, among the s bands, which pull its lower mark down to −12.3 eV, and can pull its centre too, which comes out at −5.20 eV, so neither is given as a value.", "The rest of the states lies in shells that aren't named, such as most elements' outer s, or in no orbital, as between the atoms. At the conduction-band bottom it is so large that the named shells are a poor description. Most metals' empty p shells aren't projected on, so their neighbours' counts and shares take in part of that weight."]}, "run_times": {"this_property": ["Our DFT code, r²SCAN+rVV10 single point with density of states (8 atoms, 5×5×5 k-mesh, 11×11×11 k-mesh for the density of states): 29 s on 16 vCPUs (Intel Xeon)."]}}